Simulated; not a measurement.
{"formula": "Ca2LaInN", "space_group": "P4/mmm", "property": "orbital make-up of the electronic states", "method": {"name": "r²SCAN+rVV10, with Löwdin's projections of the states", "program": "our DFT code", "known_error": "In our tests on 61 crystals, our DFT code and VASP agreed within 0.05 eV on a centre and 1 point on a share nine times in ten, but another choice of orbitals often changes a share by 10 to 60% of itself, and typically moves a centre by 0.1 eV, or by 0.3 for an early metal's d and 0.7 for a metal's p."}, "notes": ["Our DFT code projects the states on free atoms' orbitals, made orthogonal by Löwdin's method, and our own script averages over energy, so counts and shares are approximate.", "A shell's centre is the mean energy of the middle 80% of its filled states, over all its element's atoms, and its marks are the means around their 10% and 90% points. Its count includes its share of the bonds, so a formally empty shell has one too.", "What a shell has below the lowest energy that is counted, as in the 2s bands of N, O and F, is left out, so its count can be short.", "Energies are from the Fermi level, and states are counted down to −12 eV, or −17 for In 5s. A shell may have gaps between its marks, so its centre is a mean and needn't be a level. Weight in a distant band can pull a mark far out, and the centre too.", "Densities of states are of both spins, and are converged to about 5%, except beside narrow peaks and in dips. Those at the Fermi level are averaged over about 0.1 eV, so beside a steep edge they take in its tail.", "The rest of the states lies in shells that aren't named, such as most elements' outer s, or in no orbital, as between the atoms. Most metals' empty p shells aren't projected on, so their neighbours' counts and shares take in part of that weight.", "The empty d shell of Ca is projected on for the shares, and not for the counts.", "The d shells of Ca and La are wide enough to take in part of the neighbours' states, so their weight in the filled states and at the Fermi level can be too high.", "The f shell of La is empty in the free atom, so its count is mixed in from other states, and its weight in the filled states and at the Fermi level depends much on the projection.", "These states are calculated without spin–orbit coupling, which would split In 5p."], "caution": "The crystal's structure or ground state is in some doubt; see the notes after the results.", "values": {"filled_shells": {"La 5d": {"electrons_per_atom": 2.0, "centre_eV": -1.58, "lower_mark_eV": -4.1, "upper_mark_eV": -0.2}, "La 4f": {"electrons_per_atom": 0.2, "centre_eV": -1.3, "lower_mark_eV": -2.7, "upper_mark_eV": -0.3}, "In 5s": {"electrons_per_atom": 1.4, "centre_eV": -4.96, "lower_mark_eV": -5.5, "upper_mark_eV": -3.8}, "In 5p": {"electrons_per_atom": 2.9, "centre_eV": -0.68, "lower_mark_eV": -1.9, "upper_mark_eV": -0.1}, "N 2p": {"electrons_per_atom": 4.5, "centre_eV": -2.11, "lower_mark_eV": -3.0, "upper_mark_eV": -0.9}}, "states_at_the_fermi_level_per_eV_per_atom": 0.67, "mean_states_per_eV_per_atom_in_ranges_from_the_fermi_level": {"−1.5 to 0 eV": 0.73, "−0.3 to 0 eV": 0.89, "0 to 0.3 eV": 0.5, "0 to 1.5 eV": 0.23}, "shares_at_the_fermi_level_percent": {"In 5p": 47, "La 5d": 26, "Ca 3d": 18, "La 4f": 1, "N 2p": 1, "In 5s": 1, "the rest": 5}, "states_at_the_fermi_level_per_eV_per_atom_of_its_element": {"Ca 3d": 0.3, "La 5d": 0.88, "La 4f": 0.049, "In 5s": 0.022, "In 5p": 1.6, "N 2p": 0.047}}, "structure": {"cell": {"a": 4.957, "c": 5.034}, "sites": [["Ca", "2e", 0, 0.5, 0.5], ["La", "1a", 0, 0, 0], ["In", "1c", 0.5, 0.5, 0], ["N", "1b", 0, 0, 0.5]], "relaxed_in": "r²SCAN+rVV10", "starting_structure": "a calculated one from the Alexandria database"}, "ground_state": {"method": "r²SCAN+rVV10", "program": "our DFT code", "energy_above_hull_meV_per_atom": 12, "magnetic_order": "ferromagnetic"}, "notes_on_the_results": {"notes": ["Within 1.5 eV of the Fermi level the density of states, per eV and atom and averaged over about 0.1 eV, is highest (1.10) at −0.30 eV. It stays above half of that from −1.23 to +0.13 eV. Within 1.5 eV of the Fermi level it is lowest (0.054) at +0.70 eV.", "The remaining notes are on the crystal's structure and ground state.", "DFT often gives a metal weak moments that the real one lacks, so this one's may not be real."]}, "run_times": {"this_property": ["Our DFT code, r²SCAN+rVV10 single point with density of states, 4 runs (5 atoms, 13×13×13 k-mesh for the density of states, spin-polarised): from 20 s (7×7×7 k-mesh) to 41 s (11×11×11 k-mesh) on 16 vCPUs (AMD EPYC), summing to 2.0 min.", "Of these, the runs added for the analysis of the shells (methods run: r²SCAN+rVV10) used 16 vCPU-minutes.", "Of these, the runs added for the analysis of the Fermi level (methods run: r²SCAN+rVV10) used 15 vCPU-minutes.", "A calculation may also rest on runs that weren't added for it."]}}